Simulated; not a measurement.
{"formula": "Cu5Au2", "space_group": "C2/m", "property": "plasma frequency and Fermi velocity", "method": {"name": "r²SCAN", "program": "The DFT code and BoltzTraP2 26.3.1", "known_error": "In our tests on 28 metals, its plasma frequencies missed the measured ones by 13% in the median and were mostly too high, most of all in the magnets Fe and FeSn, at 1.7 and 2.6 times the measured."}, "notes": ["BoltzTraP2 interpolated the bands from 1640 irreducible k-points. The sums over the Fermi surface are at 300 K, without spin–orbit coupling. The plasma frequency is Drude's, unscreened. All electrons are taken to have one mean free path λ, which isn't calculated. Correlations that make electrons heavier are left out."], "structure": {"cell": {"a": 8.427, "b": 3.704, "c": 6.021, "beta": 98.12}, "sites": [["Cu", "2a", 0, 0, 0], ["Cu", "4i", 0.1462, 0, 0.428], ["Cu", "4i", 0.2881, 0, 0.8568], ["Au", "4i", 0.4251, 0, 0.2768]], "relaxed_in": "r²SCAN", "starting_structure": "a calculated one from the Alexandria database"}, "values": {"plasma_frequency_eV": 7.98, "rms_fermi_velocity_1e5_m_per_s": 10.8, "resistivity_times_mean_free_path_1e-16_ohm_m2": 8.47, "lowest_plasma_frequency_eV": 7.8, "highest_plasma_frequency_eV": 8.11, "resistivity_times_mean_free_path_along_best_axis_1e-16_ohm_m2": 8.1, "resistivity_times_mean_free_path_along_worst_axis_1e-16_ohm_m2": 8.98}, "ground_state": {"method": "r²SCAN", "program": "dft", "energy_above_hull_meV_per_atom": 10, "magnetic_order": "none"}, "notes_on_the_results": {"notes": ["The plasma frequency is 8.11 eV at 17° from a, 8.03 at 17° from the normal to the ab plane and 7.80 along b, with a root mean square of 7.98. On their own k-mesh, these sums have 0.28 states per eV and atom at the Fermi level.", "The resistivity times λ is 8.10 × 10⁻¹⁶ Ω m² at 15° from a, 8.38 at 15° from the normal to the ab plane and 8.98 along b, with a harmonic mean of 8.47."]}, "run_times": {"this_property": ["r²SCAN single point with band energies, 6 runs (7 atoms, 576 k-points): from 8 s (bands at 218 k-points) to 14 s (bands at 820 k-points) on 16 vCPUs (AMD EPYC), summing to 70 s.", "BoltzTraP2, band interpolation and Boltzmann transport, 3 runs (7 atoms, 4 bands): from 11 s (218 irreducible k-points) to 14 s (1,640 irreducible k-points) on 4 vCPUs (AMD EPYC), summing to 36 s.", "Together these used 21 vCPU-minutes."]}}